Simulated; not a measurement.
{"material": "amorphous SiO₂/largely crystalline HfO₂ with an oxide layer of 50% Ca and 50% Sn", "family": "dipole layers between amorphous silica and largely crystalline hafnia", "design": {"dopant": "Sn", "codopant": "Ca", "share": 50}, "added_cations_1e14_per_cm2": {"Ca": 3.63, "Sn": 3.63}, "method": "Learned potentials made this structure. NEP89 quenched the two films, and PET-MAD relaxed them, and then, with every mass set to 25 u, melted the middle of the stack at 5000 K, held it at 3200 K for 4.5 ps, cooled it to 1400 K in 9 ps and then to 100 K, and relaxed it. r²SCAN at 500 eV (PAW, Γ point, dipole correction) then relaxed it for up to 12 steps, towards 0.12 eV/Å. Atoms tagged 0 stayed where the potentials put them, and those tagged 2 moved as one body. The undoped stacks' and crystalline oxides' values were calculated beforehand in the DFT code, with the same PAW files. A threshold shift is the vacuum step of a blank, which is the same stack with a layer of HfO₂, less this stack's.", "check_against_measurements": "This method missed its check: for six elements, differences between mean shifts were 0.32 V off, where 0.25 was allowed and predicting no change gives 0.44. That supports a large change's direction, and not its size. The other quantities are unchecked. No measured shift was compared for Ca. No measured shift was compared for Sn.", "limits": "There is no silicon channel, gate metal or fixed charge, and the layer was put at the interface by hand. The potentials have no explicit long-range electrostatics. PET-MAD's energies favour large dipoles more than r²SCAN's do, so it probably exaggerates differences between layers. The slab's free faces can set its gap. The melt's height is fixed by an assumed volume for each oxide, which the added thickness mostly repeats.", "note": "This is one small glass. Its step scatters from glass to glass by 0.6 to 1.2 V, depending on the layer, so only the mean of many is a prediction. A state's shares are as the DFT code divides it among the atoms, and another division would give other shares.", "zero_of_the_shifts": "The blank only adds HfO₂ to HfO₂, which should shift nothing, yet its vacuum step lies 0.26 ± 0.05 V from that of the stack with no layer, for an unknown cause. So the zero of these shifts is unsure by about that much, and those from the blank were mostly more negative than the measured ones.", "threshold_shift_of_all_cells_V": {"mean": -0.522, "standard_error": 0.074, "cells": 123, "mean_from_the_stack_with_no_layer": -0.273}, "left_out_of_the_mean_because": "the gap was under 0.2 eV", "r2SCAN": {"vacuum_step_hafnia_less_silica_eV": -1.002, "slab_gap_eV": 0.012, "highest_filled_state_shares": {"O": 0.95, "Si": 0.01, "Hf": 0.01, "Ca": 0.0, "Sn": 0.04}, "lowest_empty_state_shares": {"O": 0.94, "Si": 0.0, "Hf": 0.04, "Ca": 0.0, "Sn": 0.01}, "threshold_shift_V": -0.638, "largest_force_left_eV_per_angstrom": 0.065, "dopants": {"Ca": {"effective_coordination_number": 5.18, "oxygen_bond_angstrom": 2.374, "share_of_its_oxygens_on_Si": 0.25, "share_of_its_oxygens_on_Hf": 0.85}, "Sn": {"effective_coordination_number": 3.73, "oxygen_bond_angstrom": 2.002, "share_of_its_oxygens_on_Si": 0.6, "share_of_its_oxygens_on_Hf": 0.33}}, "Si_O_Si_bridges": 41, "oxygens_on_one_Si": 14, "O_O_bonds": 0}, "structure_from_the_learned_potentials": {"cell_angstrom": [10.5, 10.5, 29.0], "elements": "O O Si O Si O Si O O O O Si O Si O O Si O O O O O O Si O O O O Si O O O Si Si Si O O Si O O Si O Si O O Si Si O O Si O Si Si O Si Si O O O O O O O O O O O Si O O Si Si O O Hf Hf O O O Hf Hf O O O O Hf Hf O Hf O Hf Hf O O O O O O O Hf Hf O O O O O O O O O Hf Hf O O O Hf Hf O O Hf O Hf O O O O Hf O Hf Hf O Hf Hf O O O O O Hf O Hf O O O O O O O O Ca O O Ca Sn Sn Sn O O Ca Ca O O O Sn", "tags": "00001100111011010101000000110000100001011011001110101111010001100100101011122122111212212221211121221111211112211212122221222111222112221212122111111111111111111111", "positions_angstrom": [[2.664, 7.051, 7.495], [5.564, 3.476, 7.966], [6.219, 0.589, 6.996], [2.446, 10.055, 8.906], [4.41, 4.017, 11.792], [8.306, 9.752, 10.102], [6.163, 3.412, 6.466], [1.375, 8.033, 5.462], [4.855, 5.503, 14.762], [6.714, 6.793, 10.104], [6.706, 10.447, 12.903], [8.824, 4.387, 7.284], [4.885, 5.611, 11.81], [7.929, 0.882, 12.516], [7.292, 1.156, 8.108], [0.693, 5.536, 11.3], [5.41, 6.345, 5.972], [4.112, 7.128, 9.826], [6.736, 7.254, 5.663], [0.325, 10.068, 10.22], [0.376, 8.959, 7.714], [8.032, 5.595, 7.964], [9.531, 3.603, 8.524], [0.558, 3.048, 8.546], [3.46, 4.846, 8.545], [6.916, 9.828, 6.262], [5.389, 3.287, 12.833], [7.734, 1.547, 10.986], [0.179, 8.973, 6.115], [4.008, 6.889, 5.278], [3.392, 2.081, 8.567], [5.607, 4.732, 5.649], [1.234, 3.987, 11.479], [7.649, 8.38, 6.454], [3.836, 6.4, 8.422], [9.908, 4.815, 6.143], [5.872, 1.86, 5.999], [9.574, 9.588, 11.118], [5.21, 6.528, 7.571], [10.056, 8.112, 11.765], [3.9, 9.059, 16.254], [7.77, 8.082, 8.064], [6.414, 5.287, 15.368], [9.374, 6.783, 9.738], [9.162, 8.438, 5.816], [3.307, 0.58, 7.944], [7.938, 6.792, 9.031], [5.25, 7.999, 12.102], [4.615, 10.367, 16.819], [0.934, 4.253, 6.038], [9.328, 10.493, 12.444], [4.21, 3.451, 8.83], [7.259, 0.523, 9.749], [2.802, 4.015, 11.988], [1.129, 9.171, 9.13], [5.324, 6.915, 10.888], [0.987, 2.714, 5.416], [4.714, 3.395, 10.348], [1.383, 4.032, 7.567], [1.86, 5.415, 5.405], [4.829, 0.07, 7.692], [1.144, 3.201, 10.043], [4.696, 8.459, 14.982], [2.594, 0.757, 6.489], [7.766, 3.491, 6.484], [8.111, 2.106, 13.607], [0.278, 0.039, 5.609], [2.464, 6.873, 5.875], [2.386, 7.312, 13.285], [0.528, 1.597, 7.798], [0.137, 6.936, 10.714], [1.073, 1.298, 6.268], [10.448, 0.823, 15.246], [7.723, 0.1, 16.128], [8.959, 5.199, 19.583], [2.424, 8.778, 23.301], [0.953, 8.781, 21.907], [5.108, 2.055, 18.018], [8.924, 8.789, 21.7], [2.426, 1.776, 23.3], [1.339, 0.362, 16.912], [4.789, 5.144, 17.882], [9.885, 4.736, 17.857], [1.278, 0.03, 23.722], [1.729, 4.478, 14.824], [2.425, 5.274, 23.298], [10.341, 3.528, 22.185], [10.199, 3.476, 20.084], [7.678, 5.28, 23.285], [3.723, 7.027, 23.671], [5.088, 7.029, 22.195], [3.748, 1.942, 19.544], [3.721, 0.028, 23.676], [10.201, 0.065, 20.089], [6.798, 6.617, 16.214], [9.931, 7.005, 19.94], [8.924, 1.779, 21.703], [9.842, 3.511, 15.402], [0.956, 5.277, 21.902], [5.085, 0.028, 22.198], [5.827, 6.962, 18.051], [2.322, 1.818, 18.008], [4.525, 0.056, 19.999], [2.014, 7.568, 19.71], [3.67, 8.782, 21.715], [7.741, 3.452, 19.777], [2.058, 9.897, 18.682], [7.234, 5.725, 18.79], [7.675, 2.15, 17.657], [6.2, 8.78, 21.902], [5.089, 3.528, 22.195], [6.248, 3.713, 18.386], [4.996, 3.48, 20.079], [6.202, 1.777, 21.908], [10.182, 1.712, 17.752], [10.343, 7.029, 22.184], [3.569, 8.77, 19.521], [8.975, 7.032, 23.653], [6.532, 0.027, 23.72], [7.677, 8.78, 23.287], [8.928, 5.281, 21.7], [8.804, 1.786, 16.024], [1.278, 3.529, 23.722], [8.973, 0.032, 23.663], [3.674, 1.776, 21.714], [2.35, 3.432, 19.901], [6.41, 0.288, 17.706], [2.331, 9.363, 15.861], [7.679, 1.778, 23.291], [10.34, 0.032, 22.188], [3.722, 3.524, 23.671], [0.367, 8.806, 19.295], [8.774, 1.649, 19.536], [6.202, 5.28, 21.901], [6.533, 3.532, 23.716], [1.28, 7.026, 23.716], [4.892, 7.202, 19.938], [8.972, 3.53, 23.656], [0.981, 3.289, 18.51], [3.674, 5.275, 21.715], [0.341, 5.225, 16.088], [0.956, 1.78, 21.906], [6.534, 7.031, 23.715], [2.33, 1.802, 15.499], [1.881, 4.751, 17.438], [0.445, 3.065, 12.548], [1.297, 7.712, 9.856], [7.344, 0.386, 19.488], [3.992, 8.0, 17.548], [8.438, 8.376, 16.404], [8.133, 4.561, 11.156], [10.354, 9.287, 17.458], [3.642, 3.792, 16.125], [7.391, 3.828, 12.707], [4.894, 10.317, 11.976], [4.216, 7.06, 13.691], [6.366, 3.912, 16.217], [6.731, 8.75, 17.911], [0.855, 8.417, 14.256], [3.173, 5.5, 19.501], [5.79, 0.001, 10.121], [10.251, 6.998, 15.566], [7.446, 5.172, 14.133], [0.938, 2.641, 14.415]]}, "structure_after_r2SCAN": {"cell_angstrom": [10.5, 10.5, 29.0], "elements": "O O Si O Si O Si O O O O Si O Si O O Si O O O O O O Si O O O O Si O O O Si Si Si O O Si O O Si O Si O O Si Si O O Si O Si Si O Si Si O O O O O O O O O O O Si O O Si Si O O Hf Hf O O O Hf Hf O O O O Hf Hf O Hf O Hf Hf O O O O O O O Hf Hf O O O O O O O O O Hf Hf O O O Hf Hf O O Hf O Hf O O O O Hf O Hf Hf O Hf Hf O O O O O Hf O Hf O O O O O O O O Ca O O Ca Sn Sn Sn O O Ca Ca O O O Sn", "tags": "00001100111011010101000000110000100001011011001110101111010001100100101011122122111212212221211121221111211112211212122221222111222112221212122111111111111111111111", "positions_angstrom": [[2.664, 7.051, 7.495], [5.564, 3.476, 7.966], [6.219, 0.589, 6.996], [2.446, 10.055, 8.906], [4.328, 4.156, 11.75], [8.2, 9.86, 10.119], [6.163, 3.412, 6.466], [1.375, 8.033, 5.462], [4.564, 6.03, 14.511], [6.713, 6.895, 10.115], [6.733, 10.671, 12.863], [8.824, 4.387, 7.284], [4.874, 5.702, 11.674], [7.929, 1.141, 12.444], [7.292, 1.156, 8.108], [0.652, 5.665, 11.277], [5.41, 6.345, 5.972], [4.083, 7.221, 9.773], [6.736, 7.254, 5.663], [0.241, 10.188, 10.142], [0.376, 8.959, 7.714], [8.032, 5.595, 7.964], [9.531, 3.603, 8.524], [0.558, 3.048, 8.546], [3.46, 4.846, 8.545], [6.916, 9.828, 6.262], [5.278, 3.477, 12.868], [7.734, 1.729, 10.904], [0.179, 8.973, 6.115], [4.008, 6.889, 5.278], [3.392, 2.081, 8.567], [5.607, 4.732, 5.649], [1.188, 4.127, 11.395], [7.649, 8.38, 6.454], [3.836, 6.4, 8.422], [9.908, 4.815, 6.143], [5.872, 1.86, 5.999], [9.503, 9.741, 11.071], [5.21, 6.528, 7.571], [9.948, 8.274, 11.732], [3.574, 9.714, 15.987], [7.77, 8.082, 8.064], [6.142, 5.908, 15.086], [9.352, 6.83, 9.753], [9.162, 8.438, 5.816], [3.307, 0.58, 7.944], [7.928, 6.801, 9.026], [5.137, 8.186, 11.999], [4.312, 11.034, 16.484], [0.934, 4.253, 6.038], [9.317, 10.705, 12.394], [4.21, 3.451, 8.83], [7.218, 0.653, 9.731], [2.728, 4.163, 11.981], [1.093, 9.244, 9.123], [5.29, 7.035, 10.836], [0.987, 2.714, 5.416], [4.649, 3.395, 10.375], [1.383, 4.032, 7.567], [1.86, 5.415, 5.405], [4.829, 0.07, 7.692], [1.181, 3.268, 10.013], [4.334, 9.056, 14.713], [2.594, 0.757, 6.489], [7.766, 3.491, 6.484], [8.01, 2.434, 13.484], [0.278, 0.039, 5.609], [2.464, 6.873, 5.875], [2.066, 7.86, 13.021], [0.528, 1.597, 7.798], [0.093, 7.074, 10.732], [1.073, 1.298, 6.268], [10.171, 1.416, 15.059], [7.411, 0.739, 15.9], [8.629, 5.904, 19.314], [2.068, 9.498, 23.028], [0.598, 9.501, 21.634], [4.757, 2.758, 17.739], [8.569, 9.509, 21.427], [2.07, 2.496, 23.027], [1.02, 0.987, 16.702], [4.48, 5.82, 17.556], [9.57, 5.444, 17.584], [0.923, 0.749, 23.449], [1.415, 5.057, 14.556], [2.069, 5.994, 23.025], [9.986, 4.247, 21.912], [9.86, 4.187, 19.809], [7.323, 5.999, 23.012], [3.367, 7.746, 23.398], [4.732, 7.748, 21.922], [3.435, 2.639, 19.293], [3.366, 0.747, 23.403], [9.854, 0.782, 19.817], [6.48, 7.27, 15.892], [9.576, 7.713, 19.684], [8.569, 2.498, 21.43], [9.498, 4.14, 15.133], [0.601, 5.996, 21.629], [4.73, 0.748, 21.925], [5.504, 7.636, 17.764], [1.959, 2.416, 17.874], [4.193, 0.749, 19.697], [1.669, 8.241, 19.408], [3.315, 9.502, 21.442], [7.414, 4.148, 19.52], [1.716, 10.552, 18.469], [6.917, 6.411, 18.492], [7.34, 2.804, 17.419], [5.844, 9.499, 21.629], [4.733, 4.247, 21.922], [5.949, 4.397, 18.098], [4.666, 4.216, 19.792], [5.847, 2.496, 21.635], [9.859, 2.391, 17.506], [9.988, 7.748, 21.911], [3.252, 9.45, 19.29], [8.62, 7.751, 23.38], [6.176, 0.746, 23.447], [7.322, 9.499, 23.014], [8.572, 6.0, 21.427], [8.506, 2.399, 15.818], [0.922, 4.248, 23.449], [8.618, 0.751, 23.39], [3.319, 2.495, 21.441], [2.026, 4.15, 19.636], [6.072, 0.953, 17.438], [1.999, 10.007, 15.627], [7.324, 2.497, 23.018], [9.984, 0.751, 21.915], [3.367, 4.244, 23.398], [0.004, 9.488, 19.074], [8.424, 2.311, 19.287], [5.847, 5.999, 21.628], [6.177, 4.252, 23.443], [0.925, 7.745, 23.443], [4.567, 7.889, 19.652], [8.617, 4.25, 23.383], [0.646, 3.967, 18.255], [3.318, 5.994, 21.442], [0.015, 5.866, 15.802], [0.6, 2.499, 21.633], [6.178, 7.75, 23.442], [2.048, 2.418, 15.399], [1.566, 5.372, 17.144], [0.299, 3.229, 12.392], [1.266, 7.826, 9.899], [6.986, 1.055, 19.238], [3.664, 8.682, 17.292], [8.118, 9.034, 16.094], [8.011, 4.624, 11.046], [10.006, 9.946, 17.234], [3.366, 4.4, 15.886], [7.193, 4.146, 12.678], [4.911, 10.536, 11.977], [3.858, 7.578, 13.517], [6.154, 4.553, 15.958], [6.4, 9.419, 17.616], [0.559, 9.08, 13.987], [2.868, 6.192, 19.207], [5.724, 0.231, 10.13], [9.954, 7.643, 15.281], [7.163, 5.734, 13.828], [0.643, 3.193, 14.298]]}, "run_times": ["melt and quench of 2 cells with the learned potential PET-MAD, 64 runs (164 atoms): 2,916 to 5,098 s each on 4 vCPUs (AMD EPYC, Intel Xeon).", "r²SCAN relaxation, 128 runs (164 atoms): 119 to 1,020 s each on 16 vCPUs (AMD EPYC, Intel Xeon).", "HSE06 single point, 2 runs (164 atoms): 821 to 843 s each on 16 vCPUs (Intel Xeon)."]}